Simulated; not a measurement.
{"formula": "Lu2RuTiO7", "space_group": "Fd-3m", "property": "random alloy", "of": {"alloy": "Lu2(Ru1-xTix)2O7", "x": 0.5}, "method": {"name": "r²SCAN on a special quasirandom cell of 88 atoms, at 0 K and without the entropy of mixing; the gap is HSE06's without spin–orbit coupling, from that cell's highest filled level to its lowest empty one", "program": "The DFT code, and icet 4.0 for the arrangement", "known_error": "In our one test on a magnet of a 4d or 5d metal HSE06's gap was about 2 eV wider than the measured one, and in 44 magnetic insulators of 3d metals it missed by 0.7 eV on average."}, "notes": ["The gap is that of one small arrangement, whose outermost levels may lie on a few atoms, so it can differ in a larger cell.", "Without a U, r²SCAN's gap in a compound with moments on an open d shell can be several times too narrow, or missing.", "HSE06 can hold up the moments of an open d shell, and open a false gap in a compound that is really a metal, or make a real gap far too wide.", "r²SCAN can choose the wrong magnetic order for an end member, or give one to a crystal that really has none.", "Spin–orbit coupling is left out, though it is strong on Ru, and can change or remove the moments, and with them the order and any gap.", "The distances are means over each shared site's 6 nearest atoms.", "The formation energy is relative to hcp Lu (ferromagnetic in r²SCAN, unlike the real metal; the moments lower that metal by about 25 meV per Lu atom), hcp Ru, ω-Ti (lower in r²SCAN than its usual form) and O₂ molecules."], "structure": {"origin_choice": 2, "cell": {"a": 10.027}, "sites": [["Lu", "16c", 0, 0, 0], [{"Ru": 0.5, "Ti": 0.5}, "16d", 0.5, 0.5, 0.5], ["O", "8a", 0.125, 0.125, 0.125], ["O", "48f", 0.4141, 0.125, 0.125]], "relaxed_in": "r²SCAN", "starting_structure": "one between the relaxed Lu2Ru2O7 and Lu2Ti2O7, both begun in the structure of Lu2Ru2O7, which is a calculated one from the Materials Project"}, "values": {"band_gap_eV": 2.03, "mixing_energy_meV_per_atom": 9.0, "interaction_parameter_eV_per_shared_site": 0.199, "formation_energy_eV_per_atom": -3.0, "net_spin_moment_μB_per_atom": 0.0, "mean_sizes_of_spin_moments_in_atomic_spheres_μB": {"Ru": 1.18}, "density_g_per_cm3": 8.05, "volume_Å3_per_atom": 11.46, "volume_above_vegards_law_percent": 0.1, "mean_nearest_neighbour_distances_Å": {"Ru–O": 1.99, "Ti–O": 1.96}}, "ground_state": {"method": "r²SCAN", "program": "dft", "energy_above_hull_meV_per_atom": 19}, "notes_on_the_results": {"notes": ["By a learned potential, Lu2Ti2O7 would distort in this structure and gain 4 meV per atom. Its energy and volume leave that out, while the alloy's cell was free to distort, so the mixing energy may be too low, and the departure from Vegard's law may be the distortion's.", "Among measured and predicted phases the hull is of Lu2Ru2O7 (Fd-3m) and Lu2Ti2O7 (P2_1), and lies 10 meV per atom below the end members in this structure, from which the mixing energy is taken.", "The cell's spins were started in the antiferromagnetic order that was found for Lu2Ru2O7. No other start was tried, so a lower state may exist, and a real alloy's spins may be disordered. The mixing energy is taken from each end member's own lowest state, which for Lu2Ti2O7 has no moments.", "The structure is the supercell's average, in Lu2Ru2O7's symmetry, and the atoms lie up to 0.09 Å from its sites. A learned potential took the relaxation's first steps, and DFT finished it."]}, "run_times": {"this_property": ["r²SCAN single point, 4 runs (22 atoms): from 10 s (5×5×5 k-mesh, light settings) to 20 s (128 k-points, spin-polarised, light settings) on 4 vCPUs (AMD EPYC), summing to 62 s.", "r²SCAN single point, 10 runs (spin-polarised): from 8 s (22 atoms, 5×5×5 k-mesh, light settings) to 67 s (44 atoms, 245 k-points) on 16 vCPUs (AMD EPYC), summing to 4.5 min.", "r²SCAN relaxation, 3 runs (spin-polarised): from 13 s (22 atoms, 6×6×6 k-mesh, 5 steps) to 1.7 min (44 atoms, 72 k-points, 6 steps) on 16 vCPUs (AMD EPYC), summing to 3.1 min.", "r²SCAN single point with band energies, 2 runs (44 atoms, 72 k-points, spin-polarised): 51 s (bands at 8 k-points) and 97 s (bands at 48 k-points) on 16 vCPUs (AMD EPYC).", "The learned potential PET-MAD, first guess at the structure, which DFT may not use (22 atoms): 10 s on 4 vCPUs (AMD EPYC).", "r²SCAN single point, 2 runs (22 atoms): 14 s (4×4×4 k-mesh, spin-polarised) and 14 s (6×6×6 k-mesh) on 4 vCPUs (AMD EPYC).", "r²SCAN single point (88 atoms, 45 k-points, spin-polarised): 7.1 min on 16 vCPUs (AMD EPYC).", "r²SCAN relaxation (22 atoms, 4×4×4 k-mesh, 5 steps): 14 s on 4 vCPUs (AMD EPYC).", "r²SCAN relaxation (88 atoms, 3×3×3 k-mesh, spin-polarised, 6 steps): 8.3 min on 16 vCPUs (AMD EPYC).", "r²SCAN single point with band energies, 2 runs (22 atoms, 4×4×4 k-mesh): 10 s (bands at 5 k-points) and 14 s (bands at 20 k-points) on 4 vCPUs (AMD EPYC).", "r²SCAN single point with band energies, 3 runs (88 atoms, 45 k-points, spin-polarised): from 8.1 min (bands at 14 k-points) to 14 min (bands at 63 k-points) on 16 vCPUs (AMD EPYC), summing to 33 min.", "The learned potential PET-OMat, relaxations of the shaken end members, with the choice of their supercell (88 atoms): 2.1 min on 4 vCPUs (AMD EPYC).", "icet and the learned potential PET-OMat, search for a special quasirandom structure, and its relaxation to start DFT from (88 atoms): 53 s on 4 vCPUs (AMD EPYC).", "HSE06 single point (88 atoms, 8 k-points, spin-polarised): 5.3 min on 32 vCPUs (AMD EPYC).", "Together these used 19 vCPU-hours.", "Its runs, timed or not, include those on its pure end members."]}}